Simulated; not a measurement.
{"formula": "CsZnInAs2", "space_group": "C2/m", "property": "effective masses", "method": {"name": "r²SCAN+rVV10 without spin–orbit coupling or phonons, as the bare bands' conductivity masses, averaged over each edge's carriers at 300 K", "program": "The DFT code and BoltzTraP2 26.3.1", "known_error": "In our tests against HSE06 with spin–orbit coupling, r²SCAN's mean masses were 8% off for the electrons of 12 semiconductors and 13% off for the holes of nine, which were mostly too light."}, "notes": ["A carrier's mass is the harmonic mean over directions.", "The distance to the next band is the least at one k-point, among the states within 0.1 eV of the edge.", "Spin–orbit coupling on its heavy atoms can change the masses markedly.", "Coordinates of k are in the reciprocal axes of the conventional cell."], "caution": "The crystal's structure or ground state is in some doubt; see the notes after the results.", "values": {"electron_mass_mₑ": 0.34, "electron_masses_by_direction_mₑ": {"along b": 0.16, "at 3° from a": 0.43, "at 3° from the normal to the ab plane": 3.5}, "electron_density_of_states_mass_mₑ": 0.93, "effective_density_of_conduction_states_at_300_K_per_cm3": 2.3e+19, "conduction_bottom_at": "near k = (0.77, 0, 0.26)", "distance_to_the_next_conduction_band_eV": 0.26, "hole_mass_mₑ": 0.59, "hole_masses_by_direction_mₑ": {"along b": 0.22, "at 2° from a": 2.6, "at 2° from the normal to the ab plane": 8.5}, "hole_density_of_states_mass_mₑ": 1.4, "effective_density_of_valence_states_at_300_K_per_cm3": 4.3e+19, "valence_top_at": "zone-boundary point k = (0, 0, 0.5)", "distance_to_the_next_valence_band_eV": 0.13}, "structure": {"cell": {"a": 13.815, "b": 4.29, "c": 10.262, "beta": 98.56}, "sites": [["Cs", "4i", 0.1554, 0, 0.1619], ["Zn", "4i", 0.1759, 0, 0.5724], ["In", "4i", 0.4544, 0, 0.3221], ["As", "4i", 0.1244, 0, 0.8006], ["As", "4i", 0.3631, 0, 0.5554]], "relaxed_in": "r²SCAN+rVV10", "starting_structure": "a calculated one from the Alexandria database"}, "ground_state": {"method": "r²SCAN+rVV10", "program": "dft", "energy_above_hull_meV_per_atom": 3, "magnetic_order": "none"}, "notes_on_the_results": {"notes": ["The remaining notes are on the crystal's structure and ground state.", "At its size, the gap in r²SCAN+rVV10 is typically 20 to 40% too narrow, by our tests, and can be under half the real one."]}, "run_times": {"this_property": ["r²SCAN+rVV10 single point with band energies, 6 runs (10 atoms, 96 k-points): from 16 s (bands at 188 k-points) to 54 s (bands at 246 k-points) on 16 vCPUs (Intel Xeon), summing to 3.3 min.", "r²SCAN+rVV10 single point with band energies (10 atoms, 96 k-points, bands at 1 k-point): 20 s on 4 vCPUs (Intel Xeon).", "BoltzTraP2, band interpolation and Boltzmann transport (10 atoms, 4 bands, 712 irreducible k-points): 22 s on 4 vCPUs (AMD EPYC).", "Together these used 56 vCPU-minutes."]}}